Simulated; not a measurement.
{"formula": "FeRu", "space_group": "P4/mmm", "property": "band gap", "method": {"name": "HSE06, without phonons or spin–orbit coupling", "program": "dft", "known_error": "In our tests HSE06 closed several narrow gaps, of up to 0.3 eV, and an optical one of 0.75 eV. A zero can also be false where the real crystal has a lower symmetry."}, "notes": ["The remaining notes are on the crystal's structure and ground state.", "r²SCAN puts the magnetic metals Cr, Fe and Co too low in energy beside many of their compounds, so one that has been made can seem unstable, most of all where that element is among its competing phases.", "r²SCAN can give a metal moments that are too large, or that the real one lacks, and can choose the wrong order."], "caution": "The crystal's structure or ground state is in some doubt; see the notes after the results.", "values": {"band_gap_eV": 0.0}, "structure": {"cell": {"a": 2.99, "c": 2.918}, "sites": [["Fe", "1a", 0, 0, 0], ["Ru", "1d", 0.5, 0.5, 0.5]], "relaxed_in": "r²SCAN", "starting_structure": "a calculated one from the Open Quantum Materials Database"}, "ground_state": {"method": "r²SCAN", "program": "dft", "energy_above_hull_meV_per_atom": 48, "band_gap_eV": 0.0, "magnetic_order": "antiferromagnetic"}, "notes_on_the_results": {"notes": ["The remaining notes are on the crystal's structure and ground state.", "The crystal's relaxation moved far from the starting structure.", "The crystal's structure is within 0.1 Å of space group Pm-3m.", "The crystal's relaxation began in space group Pmma with 4 atoms in the primitive cell, and ended within 0.03 Å of the higher symmetry of space group P4/mmm.", "A non-collinear magnetic order, of which none was calculated, is likely to be lower.", "The ground state leaves out spin–orbit coupling, which is strong on Ru, and can change or remove the moments, and with them the order and any gap."]}, "run_times": {"this_property": ["HSE06 single point with band energies (8 atoms, 243 k-points, bands at 12 k-points, spin-polarised): 68 s on 16 vCPUs (AMD EPYC).", "HSE06 single point (8 atoms, 243 k-points, spin-polarised): 40 s on 16 vCPUs (AMD EPYC).", "Together these used 29 vCPU-minutes."]}}